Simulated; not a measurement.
{"material": "amorphous Al₆₆Zr₃₄ oxide", "nominal_atomic_percent": {"Al": 24.72, "O": 62.55, "Zr": 12.73}, "how_its_cells_were_made": "The learned potential PET-MAD-S 1.6 cooled 6 melts of about 98 atoms (starting temperature 3300 to 4100 K) at 72 to 89 K/ps, with its pressure corrected to DFT's, to 45% of their starting temperature, and then to 300 K in a few ps. VASP, in r²SCAN+rVV10 without spin, then relaxed each glass's atoms and volume at 0 K. Springs kept the hot anions from pairing. So fast a quench leaves more disorder than a real glass has, and the composition may really crystallise or unmix.", "cell": "Number 4 of 6. One cell's values scatter about the glass's.", "atoms_in_the_cell": {"Al": 24, "O": 62, "Zr": 13}, "structure": {"method": "A learned potential's quench, last relaxed in r²SCAN+rVV10 by our DFT code.", "cubic_cell_side_angstrom": 10.379, "positions_angstrom": {"Al": [[7.21, 7.12, 2.48], [7.01, 5.49, 6.61], [6.84, 7.33, 8.67], [1.07, 5.53, 8.26], [1.43, 2.92, 8.9], [6.63, 2.81, 7.31], [4.75, 8.87, 1.32], [1.47, 4.87, 0.53], [9.51, 10.03, 2.44], [9.2, 1.1, 7.59], [8.66, 3.65, 5.05], [10.02, 9.63, 5.07], [1.91, 1.1, 4.08], [5.17, 1.76, 1.89], [5.09, 3.49, 4.85], [4.33, 0.24, 3.9], [2.51, 2.3, 1.43], [0.7, 3.03, 6.06], [6.17, 10.12, 7.49], [7.07, 3.69, 2.1], [7.33, 8.18, 5.41], [2.95, 7.14, 9.91], [5.01, 6.57, 4.66], [3.7, 1.78, 6.74]], "O": [[0.99, 8.43, 5.53], [10.38, 5.38, 9.71], [3.95, 7.63, 5.56], [8.49, 3.93, 0.87], [6.09, 5.65, 8.36], [0.44, 4.83, 2.04], [5.98, 4.35, 0.43], [8.67, 0.39, 9.25], [2.05, 0.73, 0.54], [7.89, 4.14, 7.5], [6.48, 9.65, 5.8], [5.93, 0.54, 3.22], [0.96, 3.95, 7.48], [10.12, 8.47, 9.24], [5.78, 7.48, 1.44], [2.92, 10.16, 4.82], [6.73, 5.41, 2.56], [1.69, 6.7, 0.69], [1.36, 6.54, 3.95], [3.85, 6.27, 3.33], [2.96, 4.28, 1.68], [9.55, 1.07, 1.3], [4.57, 0.41, 7.71], [4.0, 9.08, 2.88], [7.25, 7.25, 6.9], [0.09, 6.49, 7.06], [8.33, 5.38, 5.3], [7.32, 1.14, 7.16], [0.25, 4.26, 4.83], [5.45, 3.31, 2.98], [8.98, 8.14, 4.9], [2.17, 7.01, 8.34], [7.91, 9.41, 1.67], [8.39, 3.09, 3.37], [4.09, 2.35, 0.4], [5.23, 0.1, 0.69], [8.65, 0.1, 4.07], [2.4, 4.52, 9.3], [1.11, 3.02, 0.36], [2.0, 1.89, 5.75], [4.21, 5.94, 10.17], [4.85, 3.23, 7.13], [2.97, 2.13, 8.44], [0.14, 9.05, 1.3], [9.44, 2.3, 6.06], [5.64, 5.19, 5.47], [6.47, 9.05, 8.84], [8.93, 6.99, 2.24], [6.41, 2.84, 9.06], [0.2, 1.7, 8.58], [0.6, 10.28, 3.67], [7.99, 6.66, 9.83], [9.84, 10.03, 6.78], [1.89, 9.88, 8.65], [3.66, 8.69, 10.31], [6.91, 3.0, 5.43], [3.37, 3.96, 4.75], [3.5, 1.38, 2.75], [4.78, 1.58, 5.21], [6.44, 7.51, 4.09], [6.86, 2.01, 1.35], [1.34, 2.48, 2.99]], "Zr": [[4.84, 5.51, 1.66], [7.36, 0.34, 0.37], [9.93, 3.03, 1.96], [3.56, 0.37, 9.61], [2.08, 4.68, 3.53], [4.55, 3.92, 9.25], [7.69, 4.61, 9.54], [10.1, 6.45, 5.13], [2.68, 8.17, 4.24], [0.9, 8.49, 7.59], [0.28, 10.38, 10.05], [9.93, 7.16, 0.56], [7.06, 1.02, 4.77]]}}, "density": {"method": "The volume that VASP's r²SCAN+rVV10 gave after the learned potential's quench.", "known_error": "It was 4% from the measured density (root mean square) in 45 oxide glasses and dense films.", "g_per_cm3": 4.2}, "thermal_conductivity": {"method": "Calculated by the harmonic theory of Allen and Feldman, in r²SCAN+rVV10 without spin, by our plane-wave PAW DFT code. That relaxed the cell's atoms again at its volume, to 0.003 eV/Å, and found its force constants by perturbation theory, at 500 eV and Γ. They were interpolated to 4×4×4 wavevectors, with the long-ranged forces of the Born charges. A mode's diffusivity sums its couplings to the others by the heat flux, and we gave that sum's delta function a Gaussian's standard deviation of 1.4 meV, which is four spacings of the lower half of the modes. The modes have Bose–Einstein statistics, and the structure is frozen at every temperature. Anharmonicity, the long free paths of sound waves, any electrons' heat and a film's interfaces are left out.", "known_error": "It usually reads low, and it failed its check on films. For about 55 bulk oxide glasses at room temperature, it gave a median 0.8 of the measured value, and 0.65 to 1.1 for eight in ten. About a quarter of those were measured as diffusivities, which we multiplied by our own heat capacities. For 19 oxide and nitride films the median was 0.8 too, but that range was 0.5 to 1.6, and it predicted the changes between one laboratory's films no better than assuming none. In–Zn and In–Ga–Zn oxides read 0.45 to 0.75, and no oxide of Hf or Zr could be checked. Other temperatures are nearly unchecked, and the cold values can be much lower still, as Si₃N₄'s was at 100 K.", "at_300_k_w_per_m_k": 1.11, "along_x_y_and_z_at_300_k_w_per_m_k": [1.07, 1.14, 1.12], "by_temperature_w_per_m_k": {"100 K": 0.444, "150 K": 0.683, "200 K": 0.87, "250 K": 1.01, "300 K": 1.11, "400 K": 1.24, "500 K": 1.32, "600 K": 1.36}}, "dielectric_response": {"method": "Perturbation theory in r²SCAN+rVV10 by our DFT code, on a shifted 2×2×2 mesh, with the ions' part from the harmonic modes at Γ. One soft mode can dominate that part in a cell.", "known_error": "These weren't themselves checked against measurements. In 356 oxide cells both constants were a median 2% above those of a method in VASP, whose static constant erred by about 25% against measured oxides. That one was 1.6 to 1.8 times too high for five of nine films with much La or Zr, and only 0.4 to 0.6 of the four highest measured constants, those of Nb₂O₅, SrTa₂O₆, LaLuO₃ and a bismuth borate.", "electronic_dielectric_constant": 3.56, "static_dielectric_constant": 13.6, "mean_born_charges_e": {"Al": 2.92, "O": -2.12, "Zr": 4.72}}, "run_times": ["r²SCAN+rVV10 relaxation, perturbation theory with a field and Allen–Feldman sums in our DFT code (99 atoms): 364 s on 16 vCPUs (AMD EPYC)."]}